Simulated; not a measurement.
{"formula": "Rb2KU2O7", "space_group": "Cmcm", "property": "electric field gradients and quadrupole couplings", "method": {"name": "r²SCAN+U (U = 1 eV on uranium)", "program": "dft", "known_error": "In our tests on 74 crystals, none a known magnet or with a U, 83 quadrupole couplings lay typically 10% from the measured ones, but small ones can be far off, and in four salts with nearly degenerate d orbitals Fe's Mössbauer splittings were mostly 1.6 to 3 times too large."}, "notes": ["The gradients are for atoms at rest. Vzz is the tensor's principal value of largest size. A coupling is the size of eQVzz/h, for the isotope's tabulated quadrupole moment Q (Stone, IAEA, INDC(NDS)-0833, 2021). A site's number counts its element's sites in the structure's order.", "Spin–orbit coupling is left out, which can move the gradients at and beside U. In our tests it moved some heavy elements' by next to nothing, and Bi's in Bi₂Se₃ by over half.", "The gradients are those of the magnetic state, whose order, uneven filling of the orbitals or slight distortion can give a site a gradient or an asymmetry that the structure's symmetry forbids. Where it makes a site's atoms differ, the largest is given. An NQR line leaves out the hyperfine field of that order, which would split it.", "The remaining notes are on the crystal's structure and ground state.", "The ground state's moments on uranium are the spins alone, without the orbital moments that spin–orbit coupling brings. The real moments on uranium, and their order, may be quite different, or they may vanish.", "In our tests on UO₂, CeO₂ and CeF₃, the gap in r²SCAN+U was about 1 to 3 eV too narrow (against the measured gaps in Chen and Kaltsoyannis, J. Phys. Chem. C 126, 11426, 2022; Lukens et al., Chemical Science, 2023; and Itoh et al., Journal of Luminescence, 2009).", "With spin–orbit coupling a gap in r²SCAN+U is usually too narrow, so it needn't be nearer the real one than the gap without.", "r²SCAN+U can choose the wrong magnetic order, or give one to a crystal that really has none.", "With a U, an order of the f orbitals can distort a crystal far more than it really does."], "caution": "The crystal's structure or ground state is in some doubt; see the notes after the results.", "structure": {"cell": {"a": 6.122, "b": 22.655, "c": 6.122}, "sites": [["Rb", "4c", 0, 0.0587, 0.25], ["Rb", "4c", 0, 0.4415, 0.25], ["K", "4c", 0, 0.25, 0.25], ["U", "4c", 0, 0.6548, 0.25], ["U", "4c", 0, 0.8438, 0.25], ["O", "4c", 0, 0.5678, 0.25], ["O", "4c", 0, 0.752, 0.25], ["O", "4c", 0, 0.9299, 0.25], ["O", "16h", 0.2456, 0.1579, 0.5041]], "relaxed_in": "r²SCAN+U (U = 1 eV on uranium)", "starting_structure": "a calculated one from the Alexandria database"}, "values": {"sites": {"Rb1": {"Vzz_1e21_V_per_m2": 0.91, "asymmetry": 0.5, "isotope": "87Rb", "quadrupole_coupling_size_MHz": 2.94, "highest_NQR_line_MHz": 1.53}, "Rb2": {"Vzz_1e21_V_per_m2": -1.79, "asymmetry": 0.64, "isotope": "87Rb", "quadrupole_coupling_size_MHz": 5.79, "highest_NQR_line_MHz": 3.08}, "K": {"Vzz_1e21_V_per_m2": -0.25, "asymmetry": 0.01, "Vzz_axis": "along b", "isotope": "39K", "quadrupole_coupling_size_MHz": 0.369, "highest_NQR_line_MHz": 0.185}, "U1": {"Vzz_1e21_V_per_m2": null}, "U2": {"Vzz_1e21_V_per_m2": null}, "O1": {"Vzz_1e21_V_per_m2": -0.29, "asymmetry": 0.2, "isotope": "17O", "quadrupole_coupling_size_MHz": 0.18, "highest_NQR_line_MHz": 0.053}, "O2": {"Vzz_1e21_V_per_m2": 3.34, "asymmetry": 0.0, "isotope": "17O", "quadrupole_coupling_size_MHz": 2.07, "highest_NQR_line_MHz": 0.62}, "O3": {"Vzz_1e21_V_per_m2": 1.42, "asymmetry": 0.03, "isotope": "17O", "quadrupole_coupling_size_MHz": 0.88, "highest_NQR_line_MHz": 0.264}, "O4": {"Vzz_1e21_V_per_m2": 1.9, "asymmetry": 0.76, "isotope": "17O", "quadrupole_coupling_size_MHz": 1.18, "highest_NQR_line_MHz": 0.324}}}, "ground_state": {"method": "r²SCAN+U", "program": "dft", "energy_above_hull_meV_per_atom": 27, "magnetic_order": "ferromagnetic"}, "notes_on_the_results": {"notes": ["In 10²¹ V/m², Vzz comes out as +1.14 (asymmetry 0.46) at U1 and +14.4 (asymmetry 0.04) at U2. That isn't given as a value, since the f shell may be partly filled, and this calculation can't be relied on for which of its orbitals are filled.", "The remaining notes are on the crystal's structure and ground state.", "The crystal's structure is within 0.1 Å of space group I4/mmm.", "The crystal's relaxation began in space group I4/mmm with 12 atoms in the primitive cell, and didn't keep that symmetry.", "The electrons with a U may settle in several states, and this is the lowest that a search found in this cell."]}, "run_times": {"this_property": ["r²SCAN+U single point with electric field gradients (24 atoms, 100 k-points, spin-polarised): 64 s on 16 vCPUs (Intel Xeon)."]}}